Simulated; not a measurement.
{"formula": "Sr2WO5", "space_group": "C2/c", "property": "band gap under pressure", "method": {"name": "r²SCAN, from cells of slightly less and more volume with the shape and atoms relaxed, at 0 K", "program": "dft", "known_error": "In our tests of r²SCAN on nine mostly stiff crystals without moments, the gap's dE/d ln V was on average 1.0 eV from the measured one and its dE/dP 7 meV per GPa, though a soft crystal's error per GPa can be many times that."}, "notes": ["The slopes leave out spin–orbit coupling, which can change them.", "The remaining notes are on the crystal's structure and ground state.", "The gap in r²SCAN is typically 20 to 30% too narrow, by our tests."], "caution": "Some of these results are doubtful; see the notes after them.", "structure": {"cell": {"a": 11.365, "b": 5.675, "c": 7.717, "beta": 109.68}, "sites": [["Sr", "8f", 0.172, 0.474, 0.3356], ["W", "4a", 0, 0, 0], ["O", "4e", 0, 0.0697, 0.25], ["O", "8f", 0.1267, 0.2361, 0.5881], ["O", "8f", 0.129, 0.2256, 0.0394]], "relaxed_in": "r²SCAN", "starting_structure": "a calculated one from the Alexandria database"}, "values": {"gap_slope_with_pressure_meV_per_GPa": null, "gap_slope_with_log_volume_eV": null, "least_direct_gap_slope_with_log_volume_eV": null, "hydrostatic_bulk_modulus_GPa": 92.4}, "ground_state": {"method": "r²SCAN", "program": "dft", "energy_above_hull_meV_per_atom": 64, "band_gap_eV": 2.86, "band_gap_with_spin_orbit_eV": 2.81, "magnetic_order": "none"}, "notes_on_the_results": {"notes": ["With 2% less and more volume (steps of 0.02 in ln V), and the shape and atoms relaxed, the pressure changes by +2.06 and −1.64 GPa, which is a bulk modulus of 92.4 GPa. Each 1% of volume changes a by 0.34%, b by 0.47% and c by 0.19%, and the angles too.", "The r²SCAN gap changes by +43 meV when squeezed and by −64 meV when stretched. Those make no single slope. The squeezed side alone gives a dE/d ln V of −2.15 eV and the stretched side −3.22, and neither counts as a result.", "The least direct gap changes by +45 meV when squeezed and by −69 meV when stretched. Those make no single slope. The squeezed side alone gives a dE/d ln V of −2.26 eV and the stretched side −3.44, and neither counts as a result.", "The remaining notes are on the crystal's structure and ground state.", "The crystal lies 64 meV per atom above another structure of this formula, one from our own calculations in space group C2/m.", "Another structure of this formula, one from the Materials Project in space group Pnma, lies 51 meV per atom below the crystal."]}, "run_times": {"this_property": ["r²SCAN relaxation in a fixed cell, 7 runs (16 atoms, 192 k-points): from 9 s (1 step) to 22 s (4 steps) on 16 vCPUs (AMD EPYC), summing to 2.1 min.", "r²SCAN single point with band energies, 3 runs (16 atoms, 45 k-points): from 8 s to 10 s (both of those: bands at 59 k-points) on 16 vCPUs (AMD EPYC), summing to 26 s.", "Together these used 40 vCPU-minutes."]}}